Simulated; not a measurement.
{"formula": "TiAl3", "space_group": "I4/mmm", "property": "dilute substitutional solute", "of": {"solute": "Pt"}, "method": {"name": "r²SCAN supercell, relaxed in a fixed cell and corrected for its strain", "program": "dft", "known_error": "In pure non-magnetic metals, plain r²SCAN missed 22 measured heats of solution by 0.13 eV on average and up to 0.5, 32 changes of volume by 0.6 Å³ and up to 3.8, with transition metals' the worst, and 18 bindings with a vacancy by 0.07 eV and up to 0.2, and all three heats at saturation were 0.3 to 0.7 eV too high; no compound was checked."}, "notes": ["One atom of Pt took the place of one of Al or Ti in a supercell of 80 atoms that repeats every 8.6 Å, and the atoms were relaxed in the fixed cell. Each of seven unlike sites was calculated.", "An element's sites are numbered in the order in which the structure lists them."], "values": {"replaces": "Al", "site": ["Al", "4c", 0, 0.5, 0], "heat_of_solution_from_its_element_eV": -1.8, "chemical_potential_of_the_replaced_atom_for_that_heat_from_its_element_eV": -0.34, "heat_of_solution_at_saturation_eV": 0.44, "change_of_volume_Å3_per_solute_atom": -0.5}, "structure": {"cell": {"a": 3.853, "c": 33.607}, "sites": [["Ti", "4e", 0, 0, 0.0583], ["Ti", "4e", 0, 0, 0.3135], ["Al", "4c", 0, 0.5, 0], ["Al", "4d", 0, 0.5, 0.25], ["Al", "4e", 0, 0, 0.1873], ["Al", "4e", 0, 0, 0.4377], ["Al", "8g", 0, 0.5, 0.1236]], "relaxed_in": "r²SCAN", "starting_structure": "a calculated one from the Materials Cloud three-dimensional crystals database, as copied in the data set Massive Atomic Diversity"}, "ground_state": {"method": "r²SCAN", "program": "dft", "energy_above_hull_meV_per_atom": 0, "magnetic_order": "none"}, "notes_on_the_results": {"notes": ["Its heat of solution on Al1 is −1.80 eV, counted from fcc Pt (space group Fm-3m), so dissolving it gives off heat. That is for the growth of the host that favours the solute most, with a chemical potential, counted from the element at 0 K, of −0.34 eV for Al, in equilibrium with solid TiAl₂ from the Materials Project. The heat would be −1.46 eV on Al5, −1.40 eV on Ti2, −1.35 eV on Ti1, −1.30 eV on Al2, −1.26 eV on Al4 and −0.35 eV on Al3, in the growth that favours each. So those differences needn't be site preferences. The Pt prefers the site of Al1 to that of Ti2 by 1.43 eV where the host is grown poorest in Al, and the site of Al1 to that of Ti2 by 0.06 eV where it is poorest in Ti. At saturation the heat on Al1 is 0.44 eV, with chemical potentials, counted from the elements at 0 K, of −2.24 eV for Pt and −0.34 eV for Al, in equilibrium with solid TiAl₂ from the Materials Project and solid Ti₆Pt₇Al₁₆ from the Materials Project. The higher the heat at saturation, the less dissolves.", "With the Pt on Al1, relaxing moves the nearest atoms: 8 Al by 0.09 Å inwards; 4 Ti by 0.09 Å outwards. The Pt stays on the site, and as nearest neighbours has 8 Al at 2.63 to 2.76 Å and 4 Ti at 2.84 Å. By the cell's stress and the host's bulk modulus, each atom of Pt would shrink the crystal by 0.5 Å³, or 3% of a mean atom's volume. The Pt has next to no moment.", "On Al5 the Pt would change the volume by −1.1 Å³, and has 8 Al at 2.66 to 2.82 Å and 4 Ti at 2.92 to 2.96 Å. On Ti2 it would change the volume by −2.4 Å³, and has 12 Al at 2.67 to 2.97 Å. On Ti1 it would change the volume by +0.7 Å³, ends 0.55 Å off the site, and has 8 Al at 2.60 to 2.70 Å. On Al2 it would change the volume by −0.8 Å³, and has 8 Al at 2.67 to 2.75 Å and 4 Ti at 2.91 Å.", "No site between the atoms was calculated. Each cell was relaxed again after the Pt had been pushed 0.3 Å off its place, so that no symmetry could hold it. That gained no more than 0.02 eV. A lower form may still have been missed. Zero-point motion and the entropy of vibrations are left out."]}, "run_times": {"this_property": ["Choice of a supercell: 3 s on 16 vCPUs (AMD EPYC).", "r²SCAN single point, 17 runs: from 40 s (16 atoms, 700 k-points) to 5.3 min (80 atoms, 140 k-points) on 16 vCPUs (AMD EPYC), summing to 43 min.", "r²SCAN relaxation in a fixed cell, 21 runs (80 atoms, 18 k-points): from 39 s (4 steps) to 89 s (8 steps) on 16 vCPUs (AMD EPYC), summing to 24 min.", "Together these used 18 vCPU-hours.", "Its runs, timed or not, include those on the perfect crystal, but not any shared ones behind its elements' energies and its competing phases."]}}